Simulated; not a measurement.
{"formula": "YCuOS", "space_group": "Pmmn", "property": "spin–orbit splittings at the band edges", "method": {"name": "r²SCAN with spin–orbit coupling", "program": "dft", "known_error": "In our tests on 11 semiconductors with no atom heavier than tellurium, r²SCAN's split-off energies were typically 5% under the measured ones (in Carrier and Wei, arXiv:cond-mat/0403409), while its gaps are usually too narrow, and its spin splittings have had only one test against measurement (Sakano et al., arXiv:1205.3005)."}, "notes": ["The bands, and so the gap, were made self-consistent with spin–orbit coupling, with no atom moved.", "The crystal has an inversion, which with time reversal keeps every level twofold, so no band's spins are split.", "The remaining notes are on the crystal's structure and ground state.", "r²SCAN puts Cu's and Ag's filled d levels too high, so such a compound's gap is typically 0.6 to 1.1 eV too narrow, and can close."], "caution": "The crystal's structure or ground state is in some doubt; see the notes after the results.", "structure": {"origin_choice": 2, "cell": {"a": 3.808, "b": 4.079, "c": 8.82}, "sites": [["Y", "2a", 0.25, 0.25, 0.1214], ["Cu", "2a", 0.25, 0.25, 0.5133], ["O", "2b", 0.25, 0.75, 0.0264], ["S", "2b", 0.25, 0.75, 0.6502]], "relaxed_in": "r²SCAN", "starting_structure": "a calculated one from the Alexandria database"}, "values": {"r²SCAN_gap_without_the_coupling_eV": 1.66, "r²SCAN_gap_with_the_coupling_eV": 1.65, "valence_top_at": "Γ", "conduction_bottom_at": "Γ", "valence_spin_splitting_meV": 0, "valence_spin_splitting_coefficient_α_eV_Å": 0, "conduction_spin_splitting_meV": 0, "conduction_spin_splitting_coefficient_α_eV_Å": 0}, "ground_state": {"method": "r²SCAN", "program": "dft", "energy_above_hull_meV_per_atom": 71, "magnetic_order": "none"}, "notes_on_the_results": {"notes": ["Without the coupling, neither edge is a threefold level that lies clear of the other bands, so no split-off energy is given.", "The remaining notes are on the crystal's structure and ground state.", "Another structure of this formula, one built by analogy with a form of LaCuOS, in space group P4/nmm, lies 35 meV per atom below the crystal."]}, "run_times": {"this_property": ["r²SCAN+SOC single point with band energies (8 atoms, 64 k-points, with a search for the band edges over many further k-points): 10 s on 16 vCPUs (AMD EPYC)."]}}